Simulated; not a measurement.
{"formula": "Ti4Ru3Ir", "space_group": "Pmmm", "property": "Mössbauer parameters", "of": {"nucleus": "193Ir"}, "method": {"name": "r²SCAN", "program": "dft", "known_error": "These runs use's own PAW data, which differ from the ground state's."}, "notes": ["Spin–orbit coupling is left out, which can move the gradients at and beside Ir. In our tests it moved some heavy elements' by next to nothing, and Bi's in Bi₂Se₃ by over half."], "values": {"sites": {"Ir": {"isomer_shift_mm_per_s": 1.48, "quadrupole_splitting_mm_per_s": 1.79, "Vzz_1e21_V_per_m2": 11.6, "asymmetry": 0.12, "Vzz_axis": "along a"}}}, "structure": {"cell": {"a": 3.092, "b": 4.331, "c": 8.654}, "sites": [["Ti", "1a", 0, 0, 0], ["Ti", "1c", 0, 0, 0.5], ["Ti", "2r", 0, 0.5, 0.246], ["Ru", "1f", 0.5, 0.5, 0], ["Ru", "2s", 0.5, 0, 0.2513], ["Ir", "1h", 0.5, 0.5, 0.5]], "relaxed_in": "r²SCAN", "starting_structure": "a calculated one from the Alexandria database"}, "ground_state": {"method": "r²SCAN", "program": "dft", "energy_above_hull_meV_per_atom": 10, "magnetic_order": "none"}, "notes_on_the_results": {"notes": ["The parameters are for atoms at rest. Velocities are for the γ ray of 73 keV. The splitting has the sign of eQVzz, for the ground level's tabulated quadrupole moment Q of +751 mb (Stone, IAEA, INDC(NDS)-0833, 2021).", "By Löwdin's projections in the DFT code, Ir's d orbitals hold 7.98 electrons, and dxy + dx²−y² − (dxz + dyz)/2 − dz² is −0.04, with z along the axis of Vzz. These counts move charge from anions to cations, so they compare only between sites with like neighbours, and to about 0.03 electron. A positive imbalance makes Vzz more positive, but uneven p orbitals, which aren't counted, often outweigh it.", "The isomer shift is against Ir metal, from the density at the nucleus by a straight line that is fitted to the measured shifts of 7 sites. So few sites make the known error itself unsure, and five of them are complex ions, which we calculated in salts of our own choice."]}, "run_times": {"this_property": ["r²SCAN single point with electric field gradients (8 atoms, 3,328 k-points): 1.9 min on 4 vCPUs (Intel Xeon).", "r²SCAN single point with electric field gradients on a coarser k-mesh as a check (8 atoms, 1,584 k-points): 2.2 min on 4 vCPUs (Intel Xeon).", "r²SCAN single point (8 atoms, 704 k-points): 19 s on 4 vCPUs (AMD EPYC).", "Together these used 18 vCPU-minutes."]}}